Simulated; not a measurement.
{"formula": "YMgPdCu", "space_group": "F-43m", "property": "Bader charges", "method": {"name": "r²SCAN, with Bader's analysis of the density", "program": "our DFT code", "known_error": "In our tests on over 100 crystals, our DFT code's and VASP's mean charges of an element differed by 0.01 e in the median, and by about 0.3 e at most, in perchlorates, where our DFT code's match a calculation with all the electrons."}, "notes": ["A Bader charge is not an oxidation state: in a salt it's usually smaller, and in an alloy it also counts how the atoms share the space.", "Our own script averages the atoms' charges, and gives any maximum of the density on a bond between two like atoms of a non-metal or metalloid to those atoms.", "Electrons between the atoms, as in an electride, count as an atom's unless the density has a maximum there."], "structure": {"cell": {"a": 6.681}, "sites": [["Y", "4a", 0, 0, 0], ["Mg", "4b", 0.5, 0.5, 0.5], ["Pd", "4c", 0.25, 0.25, 0.25], ["Cu", "4d", 0.75, 0.75, 0.75]], "relaxed_in": "r²SCAN", "starting_structure": "a calculated one from the Alexandria database"}, "values": {"mean_charges_e": {"Y": 1.63, "Mg": 1.51, "Pd": -1.9, "Cu": -1.24}, "mean_basin_volumes_Å3": {"Y": 15.0, "Mg": 6.6, "Pd": 29.5, "Cu": 23.4}}, "ground_state": {"method": "r²SCAN", "program": "our DFT code", "energy_above_hull_meV_per_atom": 75, "magnetic_order": "none"}, "run_times": {"this_property": ["Our DFT code, r²SCAN single point with Bader charges (4 atoms, 14×14×14 k-mesh): 11 s on 4 vCPUs (AMD EPYC)."]}}